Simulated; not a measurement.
{"formula": "Ba4Tb2Cd3S10", "space_group": "Cmc2_1", "property": "relaxed structure and formation energy", "method": {"name": "r²SCAN+rVV10", "program": "our DFT code"}, "notes": ["A learned potential took the relaxation's first steps, and DFT finished it. No distortion of lower symmetry was looked for, except any that an order of spins or orbitals brings, so the crystal may be unstable against one.", "The hull is built from a list of measured and predicted phases of these elements, in the same method. Most of those were relaxed by a learned potential and then loosely by DFT, which in a few left the potential's cell as it was.", "A label such as Ba1 counts that element's sites, in the structure's order.", "The formation energy is relative to bcc Ba, hcp Tb (taken without spin, though weak 5d moments would lower that metal by about 20 meV per atom in r²SCAN with 4f frozen), hcp Cd and orthorhombic S₈.", "Our list of phases has no other structure of this formula, so none was compared.", "Tb is calculated as trivalent, with its 4f electrons held in the core, so their moment and levels are left out. Its PAW file is pslibrary's, regenerated with an added f projector that was set by agreement with VASP.", "Holding 4f in the core leaves false steps in formation energy from one lanthanide to the next. The energy above the hull mostly cancels these steps. A frozen 4f shell overstates the lanthanides' contraction. In our r²SCAN tests against measured cells, insulators' volumes were typically 2% too large with Pr or Nd and 1 to 2% too small with Dy to Tm, against 0.5% too large with Y, La or Lu.", "The gap in r²SCAN+rVV10 is usually too narrow, but the 4f levels that are left out, above all Pr's and Tb's, can really lie inside a wide gap, and make the real one narrower still."], "structure": {"cell": {"a": 4.154, "b": 17.915, "c": 26.622}, "sites": [["Ba", "4a", 0, 0.0754, 0], ["Ba", "4a", 0, 0.0969, 0.1824], ["Ba", "4a", 0, 0.3371, 0.9542], ["Ba", "4a", 0, 0.3401, 0.2349], ["Tb", "4a", 0, 0.0041, 0.3434], ["Tb", "4a", 0, 0.42, 0.0975], ["Cd", "4a", 0, 0.2814, 0.575], ["Cd", "4a", 0, 0.3372, 0.8053], ["Cd", "4a", 0, 0.3437, 0.3876], ["S", "4a", 0, 0.0758, 0.6651], ["S", "4a", 0, 0.0915, 0.5279], ["S", "4a", 0, 0.1514, 0.8332], ["S", "4a", 0, 0.1571, 0.3619], ["S", "4a", 0, 0.2674, 0.1116], ["S", "4a", 0, 0.2865, 0.7209], ["S", "4a", 0, 0.2926, 0.4754], ["S", "4a", 0, 0.4268, 0.5905], ["S", "4a", 0, 0.4823, 0.7763], ["S", "4a", 0, 0.4892, 0.4143]], "relaxed_in": "r²SCAN+rVV10", "before_relaxation": {"source": "a calculated one from the Materials Project", "space_group": "Cmc2_1", "cell": {"a": 4.191, "b": 18.27, "c": 26.943}, "sites": [["Ba", "4a", 0, 0.0756, 0], ["Ba", "4a", 0, 0.0948, 0.1831], ["Ba", "4a", 0, 0.3374, 0.955], ["Ba", "4a", 0, 0.3381, 0.2339], ["Tb", "4a", 0, 0.0028, 0.3437], ["Tb", "4a", 0, 0.4212, 0.0971], ["Cd", "4a", 0, 0.2827, 0.5755], ["Cd", "4a", 0, 0.341, 0.8058], ["Cd", "4a", 0, 0.3463, 0.3878], ["S", "4a", 0, 0.0763, 0.6643], ["S", "4a", 0, 0.0894, 0.5281], ["S", "4a", 0, 0.1501, 0.833], ["S", "4a", 0, 0.153, 0.3626], ["S", "4a", 0, 0.27, 0.1098], ["S", "4a", 0, 0.2889, 0.7218], ["S", "4a", 0, 0.2926, 0.4749], ["S", "4a", 0, 0.4267, 0.591], ["S", "4a", 0, 0.4842, 0.7771], ["S", "4a", 0, 0.4887, 0.4144]]}}, "values": {"formation_energy_eV_per_atom": -1.956, "energy_above_hull_meV_per_atom": 8, "band_gap_eV": 2.13, "gap_is_direct": false, "least_direct_gap_eV": 2.23, "density_g_per_cm3": 5.11, "volume_Å3_per_atom": 26.07, "magnetic_order_without_4f_moments": "none", "dimensions_of_bonding": 3, "is_polar": true, "nearest_neighbours_Å": {"Cd–S": 2.43, "Tb–S": 2.75, "Ba–S": 3.08}, "neighbours": {"Ba1 and Ba3": "7 S at 3.08 to 3.29 Å", "Ba2": "8 S at 3.12 to 3.59 Å", "Ba4": "8 S at 3.10 to 3.53 Å", "Tb1 and Tb2": "6 S at 2.75 to 2.82 Å [TbS₆ octahedron, angles 83 to 98°]", "Cd1, Cd2 and Cd3": "4 S at 2.43 to 2.71 Å [CdS₄, with angles of 95 to 124°]", "S1 and S2": "2 Tb at 2.75 to 2.79 Å (96 to 98° apart) and 3 Ba at 3.08 to 3.17 Å", "S3, S4 and S5": "2 Cd at 2.46 to 2.57 Å, 1 Tb at 2.76 to 2.80 Å and 2 Ba at 3.22 to 3.59 Å", "S6": "1 Cd at 2.43 Å and 4 Ba (2 at 3.10 and 2 at 3.12 Å)", "S7": "2 Cd at 2.51 and 2.66 Å (163° apart) and 4 Ba (2 at 3.17 and 2 at 3.21 Å)", "S8": "1 Cd at 2.64 Å, 1 Tb at 2.75 Å and 4 Ba (2 at 3.18 and 2 at 3.24 Å)", "S9 and S10": "1 Cd at 2.70 to 2.71 Å, 2 Tb at 2.75 to 2.82 Å and 3 Ba at 3.29 to 3.55 Å"}, "shortest_distances_of_other_pairs_Å": {"Tb–Cd": 3.66, "Ba–Cd": 3.86, "Ba–Tb": 3.93}, "lowest_mixture_of_other_formulas": [{"formula": "Ba2CdS3", "space_group": "Pnma", "share_of_atoms": 0.474, "formation_energy_eV_per_atom": -1.934, "structure_is_from": "the Materials Project"}, {"formula": "BaTb2S4", "space_group": "Pnma", "share_of_atoms": 0.368, "formation_energy_eV_per_atom": -2.508, "structure_is_from": "the Materials Project"}, {"formula": "CdS", "space_group": "P6_3mc", "share_of_atoms": 0.158, "formation_energy_eV_per_atom": -0.786, "structure_is_from": "the Materials Project"}], "energy_above_that_mixture_meV_per_atom": 8}, "notes_on_the_results": {"notes": ["Through its 7 to 8 S, each Ba shares faces with 2 to 3 Ba and 0 to 1 Tb, edges with 2 to 4 Ba, 2 to 3 Tb and 1 to 4 Cd, and corners with 2 to 4 Ba, 2 to 3 Tb and 0 to 7 Cd. Through its 6 S, Tb1 shares edges with 6 Ba, 2 Tb and 4 Cd, and corners with 4 Ba. Through its 6 S, Tb2 shares a face with 1 Ba, edges with 5 Ba and 2 Tb, and corners with 5 Ba and 3 Cd. Through its 4 S, Cd1 shares edges with 4 Ba, and corners with 4 Ba, 3 Tb and 3 Cd (Cd–S–Cd 116 to 163°). Through its 4 S, Cd2 shares edges with 3 Ba and 2 Tb, and corners with 5 Ba and 2 Cd (Cd–S–Cd 108°). Through its 4 S, Cd3 shares edges with 3 Ba and 2 Tb, and corners with 5 Ba and 3 Cd (Cd–S–Cd 110 to 163°).", "The relaxed crystal is itself among the listed phases, one from the Materials Project, and the Materials Project or the COD lists a sample in its space group.", "No moments survive from a start with parallel spins.", "The band gap is indirect, from Γ to the zone-boundary point k = (0, 1, 0). The least direct gap lies at the zone-boundary point k = (0, 1, 0). Here k is in the reciprocal axes of the conventional cell."], "on_the_method": {"known_error": "On compounds with a large volume per atom in our tests, it missed measured formation enthalpies by 0.06 eV per atom and volumes by 1.7% on average. Its competing phases and elements may have used any of our builds. Put on one zero, their energies agreed within 0.13 meV per atom in nine of ten, but about one magnetic run in fifty ended in another state."}}, "run_times": {"relaxation_and_ground_state": ["The learned potential PET-OMat, first guess at the structure, which DFT may not use (38 atoms): 11 s on 4 vCPUs (AMD EPYC).", "Our DFT code, r²SCAN+rVV10 single point, 2 runs (38 atoms): 30 s (48 k-points) and 46 s (20 k-points, spin-polarised) on 16 vCPUs (AMD EPYC).", "Our DFT code, r²SCAN+rVV10 relaxation (38 atoms, 20 k-points, 6 steps): 41 s on 16 vCPUs (AMD EPYC).", "Our DFT code, r²SCAN+rVV10 single point with band energies, 2 runs (38 atoms, 20 k-points): 24 s (bands at 8 k-points) and 43 s (bands at 29 k-points) on 16 vCPUs (AMD EPYC).", "Together these used 50 vCPU-minutes."]}}